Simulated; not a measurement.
{"formula": "MgS", "space_group": "R3m", "property": "point defect", "of": {"defect": "P on S's site", "site": ["S", "3a", 0, 0, 0.306]}, "method": {"name": "HSE06 supercell at one k-point, with the atoms held where r²SCAN left them after a search in PBEsol, and corrected for its size", "program": "VASP 6.6.1, with our DFT code for the band gap and the permittivities, and pydefect 0.10.1 for the correction"}, "notes": ["Only the nearest neighbours are listed, so longer bonds may be left out.", "The remaining notes are on the crystal's structure and ground state.", "The gap in r²SCAN is typically 20 to 30% too narrow, by our tests."], "caution": "Some of these results are doubtful; see the notes after them.", "values": {"host_band_gap_eV": 4.53, "stable_charges": [3, 2, 1, 0, -1], "transition_levels": [{"charges": "+3/+2", "above_valence_band_eV": 0.6, "below_conduction_band_eV": 3.93}, {"charges": "+2/+1", "above_valence_band_eV": 0.86, "below_conduction_band_eV": 3.67}, {"charges": "+1/0", "above_valence_band_eV": 1.4, "below_conduction_band_eV": 3.13}, {"charges": "0/-1", "above_valence_band_eV": 1.98, "below_conduction_band_eV": 2.55}]}, "structure": {"cell": {"a": 4.019, "c": 29.198}, "sites": [["Mg", "3a", 0, 0, 0], ["Mg", "3a", 0, 0, 0.2217], ["Mg", "3a", 0, 0, 0.4442], ["S", "3a", 0, 0, 0.084], ["S", "3a", 0, 0, 0.306], ["S", "3a", 0, 0, 0.5282]], "relaxed_in": "r²SCAN", "starting_structure": "a calculated one from the Alexandria database"}, "ground_state": {"method": "r²SCAN", "program": "our DFT code", "energy_above_hull_meV_per_atom": 26, "magnetic_order": "none"}, "notes_on_the_results": {"notes": ["Charges from +3 to −1 were calculated, in a supercell of 48 atoms whose images lie 10.6 Å apart. There, at one mean-value k-point, away from Γ, VASP relaxed 22 defect structures with PBEsol, and then, with r²SCAN, the best at each charge that the defect held. A relaxation stops, often at its first step in the second functional, once it is predicted to gain under 4 meV more in the first or 8 meV in the second, and that gain is counted. One that runs out of steps may have up to 50 meV left. The size correction (after Kumagai and Oba) uses a static permittivity of 6.2 to 6.5 by axis. Of three sites it is on the one that is lowest at a charge of −1, by 0.01 and 0.04 eV in PBEsol. Its other charges were started only there, and on another site its levels may differ.", "VASP then ran HSE06 on five of the defect's structures and on the perfect cell, with the atoms held. Those are the states that were stable in r²SCAN or might become so, and the hybrid hasn't tested any other charge. The valence-band top is the perfect cell's highest level, moved by r²SCAN's step from its k-point to the true top, and the gap of 4.5 eV is HSE06's by our DFT code.", "As the Fermi level rises through the gap, the defect's charge goes from +3 to +2, then +1, then 0, then −1. (+3/+2) lies 0.60 eV above the valence-band top and 3.93 eV below the conduction-band bottom. (+2/+1) lies 0.86 eV above the valence-band top and 3.67 eV below the conduction-band bottom. (+1/0) lies 1.40 eV above the valence-band top and 3.13 eV below the conduction-band bottom. (0/−1) lies 1.98 eV above the valence-band top and 2.55 eV below the conduction-band bottom.", "Counting from the valence-band top, the study from r²SCAN's energies, in the same gap, has (+3/+2) at 0.43 eV; (+2/+1) at 0.88 eV; (+1/0) at 1.20 eV; (0/−1) at 2.04 eV.", "At a charge of −1, it has 4 Mg at 2.42 Å, where S had 4 Mg at 2.46 Å. At a charge of 0, with one unpaired electron and 71% of the atoms' spin on one P, it has 4 Mg at 2.50 to 2.56 Å, where S had 4 Mg at 2.46 Å. At a charge of +1, it has 1 S at 2.24 Å and 3 Mg at 2.50 to 2.60 Å, where S had 4 Mg at 2.46 Å (of which 1 Mg is now 2.83 Å away), and lies 0.6 Å off the site, and one S atom has moved 1.2 Å towards the defect's site. At a charge of +2, with one unpaired electron and 76% of the atoms' spin on one P, it has 1 S at 2.13 Å and 2 Mg at 2.56 to 2.60 Å, where S had 4 Mg at 2.46 Å (of which 2 Mg are now 3.04 to 3.95 Å away), and lies 1.1 Å off the site, and 2 Mg atoms have moved 1.0 to 1.1 Å off their sites. At a charge of +3, it has 2 S at 2.14 to 2.22 Å and 1 Mg at 2.52 Å, where S had 4 Mg at 2.46 Å (of which 3 Mg are now 2.70 to 4.61 Å away), and lies 1.7 Å off the site, and 2 Mg atoms have moved 1.0 to 1.1 Å off their sites.", "At a charge of +3 at least one starting structure didn't settle, or rearranged the whole cell, and is left out.", "In the study in r²SCAN, the last hole at a charge of +3 is bound hardly more deeply, if at all, than one that traps itself in the perfect crystal, which gains 0.32 eV with its self-interaction avoided. So it may belong or pass to the host, and that charge may not be stable. HSE06 often makes so wide a gap too narrow, by a few tenths of an eV or, in the widest, by over 2 eV, so levels may lie further from one edge or both than is given, and one just inside the true gap may be missed.", "The remaining notes are on the crystal's structure and ground state.", "The crystal lies 26 meV per atom above another structure of this formula, a measured one (COD 9008672) in space group Fm-3m."], "on_the_method": {"known_error": "Only two deep acceptors' levels were checked, which were 0.06 and 0.13 eV deeper than measured."}}, "run_times": {"this_property": ["Our DFT code, r²SCAN single point (6 atoms, 100 k-points): 4 s on 4 vCPUs (AMD EPYC).", "Our DFT code, HSE06 single point with band energies (6 atoms, 49 k-points, bands at 1 k-point): 17 s on 16 vCPUs (AMD EPYC).", "Our DFT code, r²SCAN single point with band energies (6 atoms, 147 k-points, bands at 4 k-points): 5 s on 4 vCPUs (AMD EPYC).", "Our DFT code, r²SCAN DFPT Γ-point phonons, permittivity and Born charges with their ground state (6 atoms, 100 k-points, further k-points of its own for the field's response): 11 s on 16 vCPUs (AMD EPYC).", "pydefect, finite-size charge corrections, 27 runs: 2 to 3 s each on 4 vCPUs, summing to 59 s.", "Its runs, timed or not, include those on the perfect crystal, and the semilocal search for the defect's structures."]}}